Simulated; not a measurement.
{"property": "binding energies and charge levels of a defect pair", "host": "crystalline InGaZnO₄, with Ga and Zn ordered in rows", "formula": "InGaZnO4", "space_group": "P2/m", "defect": "N on a site of O next to a vacancy of In", "symbol": "N_O–v_In", "method": "The defects' values and the gaps are calculated by DFT, and not measured. The main ones are the hybrid HSE06's, with PBE0's and r²SCAN's beside them where those were obtained. The program is the DFT code, a plane-wave PAW code, at 420 eV, with one mean-value k-point in each supercell. In every functional the cell is held at r²SCAN's lattice, and the host's sites and the distances between them are r²SCAN's. At each charge r²SCAN relaxed many starts in the small cell (sites, bonds made or broken, spins and random moves), and the best of those in the main cell. HSE06 then relaxed the best few at the charges that might be stable, with further starts where a carrier might settle on one atom. PBE0, whose gap is wider, relaxed HSE06's lowest states again. Charged cells have Kumagai and Oba's correction (Phys. Rev. B 89, 195205), by our own code, with the static permittivity. Band edges are the perfect crystal's in the same functional, a hybrid's from a coarse mesh plus r²SCAN's change to a fine one, and they aren't shifted to the measured gap. As a check of the size, r²SCAN's lowest structures were relaxed again in the large cell. There is no spin–orbit coupling, dispersion term or vibrational energy. Each run's spin is collinear and fixed. Open shells with no net spin were tried only on dangling bonds in a covalent crystal, or where some moments had turned over by themselves. Holes on separate anions were mostly tried only with parallel spins, so their net spin is undecided.", "known_error": "Against 60 measured levels of pairs, most of them in Si and none a deep one in an oxide, this method's HSE06 missed by 0.09 eV on average and by at most 0.42, so close levels or spins may be in the wrong order, and 14 of the 60 came out metastable or at or beyond a band's edge. Against 18 measured binding energies HSE06 missed by 0.21 eV on average and by at most 0.74, nearly always binding too strongly. Other functionals' values weren't checked against measurements. Levels in wide-gap oxides and nitrides are probably less sure, since they move with the share of exact exchange. The large cell moved about 95% of r²SCAN's levels and bindings by 0.09 eV or less, though it tends to move a layered host's further. Searching 61 defects again, with three times the random moves, found a lower state in HSE06 for 5 of them, by 0.2 to 0.5 eV, and at 7 of 183 stable charges.", "definitions": "The two parts are nearest neighbours of their kinds of site, and an interstitial lies beside its partner or on an atom beside it. A binding energy is the separate parts' energy less the pair's, so it's positive where they attract. At a fixed charge the parts share it in the cheapest way that their counted states allow, which may leave a hole (h⁺) or an electron (e⁻) to the crystal. At a given Fermi level each has its own stable charge, and electrons come and go at that level. A neutral defect is the lowest of its neutral state and its charged ones with their carriers given to the crystal, at the band's edge or self-trapped. Each charge has the lowest sites, shape and spin that were found for it, so a level may join states on unlike sites. Levels are thermodynamic. Stable charges, structures and unlabelled values are HSE06's. A level at or just beyond an edge is of a localised state, and may lie inside the real gap, above all where HSE06's is too narrow. Another functional's values are for the same charges, from its own valence band, and may lie outside its own gap. They're left out where no such state was obtained in it, or its lowest isn't counted. A state isn't counted if a carrier has over 30% of its weight spread on the far half of the atoms, so shallow, hydrogen-like levels are missing, and such a donor or acceptor shows as charged across the gap. Nor is one in which the host breaks down at an extreme charge, by joining its anions with more holes than the parts bring or by further atoms leaving their sites, though most that have a milder charge's shape do count, as do most pairs with v_O at +2. Such states weren't searched in full. A state's energy is its cell's less the perfect cell's, with its electrons exchanged at the valence band's top and no reservoir for its atoms. Its nearest atoms are in Å from its middle. An atom's moment is the spin in its share of the cell, which can be a neighbour's dangling bond's. A small v is a vacancy.", "notes_with_values_in_HSE06_unless_they_name_another_method": ["Some of these results are doubtful; see the notes after them."], "band_gap_eV": {"HSE06": 2.98, "PBE0": 3.68, "r2SCAN": 1.78}, "binding_energies": {"at_fixed_charge": [{"reaction": "N_O(+4) + v_In(0) → N_O–v_In(+4)", "binding_eV": {"HSE06": 5.46, "PBE0": 5.45, "r2SCAN": 5.41, "r2SCAN_in_the_large_cell": 5.44}}, {"reaction": "N_O(+2) + v_In(0) → N_O–v_In(+2)", "binding_eV": {"HSE06": 5.99, "PBE0": 5.99, "r2SCAN": 5.9, "r2SCAN_in_the_large_cell": 5.61}}, {"reaction": "N_O(+1) + v_In(0) → N_O–v_In(+1)", "binding_eV": {"HSE06": 5.03}}, {"reaction": "N_O(0) + v_In(0) → N_O–v_In(0)", "binding_eV": {"HSE06": 3.17, "PBE0": 3.17, "r2SCAN": 3.08, "r2SCAN_in_the_large_cell": 2.99}}, {"reaction": "N_O(0) + v_In(-3) → N_O–v_In(-3)", "binding_eV": {"HSE06": -0.19, "PBE0": -0.19, "r2SCAN": -0.26, "r2SCAN_in_the_large_cell": -0.21}}], "by_fermi_level_in_HSE06": [{"fermi_level": "the valence band's top", "reaction": "N_O(+5) + v_In(0) + e⁻ → N_O–v_In(+4)", "doubt": "Undecided, since in HSE06 it would move by -0.6 eV with the rearranged states that aren't counted.", "binding_eV": {"HSE06": 5.27}}, {"fermi_level": "mid-gap", "reaction": "N_O(0) + v_In(-3) → N_O–v_In(+2) + 5 e⁻", "binding_eV": {"HSE06": 4.44}}, {"fermi_level": "the conduction band's bottom", "reaction": "N_O(-1) + v_In(-3) → N_O–v_In(-3) + e⁻", "binding_eV": {"HSE06": -1.06}}], "between_neutral_defects_in_HSE06": {"binding_eV": {"HSE06": 3.17}, "with_their_carriers_in_the_crystal": []}}, "stable_charges_in_HSE06": [4, 2, 1, 0, -3], "charge_transition_levels": [{"transition": "(+4/+2)", "above_valence_band_eV": {"HSE06": 0.98, "PBE0": 1.36, "r2SCAN": -0.07, "r2SCAN_in_the_large_cell": 0.0}, "below_conduction_band_in_HSE06_eV": 2.0}, {"transition": "(+2/+1)", "above_valence_band_eV": {"HSE06": 2.21, "PBE0": 2.59, "r2SCAN": 1.18, "r2SCAN_in_the_large_cell": 1.05}, "below_conduction_band_in_HSE06_eV": 0.77}, {"transition": "(+1/0)", "above_valence_band_eV": {"HSE06": 2.3, "PBE0": 2.69, "r2SCAN": 1.25, "r2SCAN_in_the_large_cell": 1.12}, "below_conduction_band_in_HSE06_eV": 0.68}, {"transition": "(0/-3)", "above_valence_band_eV": {"HSE06": 2.53, "PBE0": 2.91, "r2SCAN": 1.52, "r2SCAN_in_the_large_cell": 1.48}, "below_conduction_band_in_HSE06_eV": 0.46}], "levels_of_metastable_charges_between": [{"transition": "(+4/+3)", "above_valence_band_eV": {"HSE06": 2.09, "r2SCAN": 0.28}, "below_conduction_band_in_HSE06_eV": 0.89}, {"transition": "(0/-1)", "above_valence_band_eV": {"HSE06": 2.74, "r2SCAN": 1.77}, "below_conduction_band_in_HSE06_eV": 0.25}, {"transition": "(-1/-2)", "above_valence_band_eV": {"HSE06": 2.84, "r2SCAN": 1.53}, "below_conduction_band_in_HSE06_eV": 0.14}, {"transition": "(-2/-3)", "above_valence_band_eV": {"HSE06": 2.0, "r2SCAN": 1.27}, "below_conduction_band_in_HSE06_eV": 0.98}], "parts_alone": {"N_O": {"stable_charges_in_HSE06": [5, 4, 0, -1], "charge_transition_levels": [{"transition": "(+5/+4)", "above_valence_band_eV": {"HSE06": 0.19, "PBE0": 0.57, "r2SCAN": -0.74, "r2SCAN_in_the_large_cell": -0.77}, "below_conduction_band_in_HSE06_eV": 2.79}, {"transition": "(+4/0)", "above_valence_band_eV": {"HSE06": 1.05, "PBE0": 1.43, "r2SCAN": -0.01, "r2SCAN_in_the_large_cell": -0.07}, "below_conduction_band_in_HSE06_eV": 1.94}, {"transition": "(0/-1)", "above_valence_band_eV": {"HSE06": 2.12, "PBE0": 2.51, "r2SCAN": 1.29, "r2SCAN_in_the_large_cell": 1.28}, "below_conduction_band_in_HSE06_eV": 0.86}], "levels_of_metastable_charges_between": [{"transition": "(+4/+3)", "above_valence_band_eV": {"HSE06": 1.47, "PBE0": 1.85, "r2SCAN": 0.23, "r2SCAN_in_the_large_cell": 0.19}, "below_conduction_band_in_HSE06_eV": 1.51}, {"transition": "(+3/+2)", "above_valence_band_eV": {"HSE06": 1.02, "PBE0": 1.41, "r2SCAN": 0.13, "r2SCAN_in_the_large_cell": -0.02}, "below_conduction_band_in_HSE06_eV": 1.96}, {"transition": "(+2/+1)", "above_valence_band_eV": {"HSE06": 1.25}, "below_conduction_band_in_HSE06_eV": 1.73}, {"transition": "(+1/0)", "above_valence_band_eV": {"HSE06": 0.44}, "below_conduction_band_in_HSE06_eV": 2.54}]}, "v_In": {"stable_charges_in_HSE06": [0, -2, -3], "charge_transition_levels": [{"transition": "(0/-2)", "above_valence_band_eV": {"HSE06": 1.38, "PBE0": 1.76, "r2SCAN": 0.25, "r2SCAN_in_the_large_cell": 0.26}, "below_conduction_band_in_HSE06_eV": 1.6}, {"transition": "(-2/-3)", "above_valence_band_eV": {"HSE06": 1.45, "PBE0": 1.84, "r2SCAN": 0.7, "r2SCAN_in_the_large_cell": 0.71}, "below_conduction_band_in_HSE06_eV": 1.53}], "levels_of_metastable_charges_between": [{"transition": "(0/-1)", "above_valence_band_eV": {"HSE06": 1.49, "PBE0": 1.86, "r2SCAN": 0.08, "r2SCAN_in_the_large_cell": 0.11}, "below_conduction_band_in_HSE06_eV": 1.49}, {"transition": "(-1/-2)", "above_valence_band_eV": {"HSE06": 1.27, "PBE0": 1.66, "r2SCAN": 0.43, "r2SCAN_in_the_large_cell": 0.41}, "below_conduction_band_in_HSE06_eV": 1.71}]}}, "states": [{"method": "HSE06", "charge": 4, "stable_for_fermi_levels_eV": [0.0, 0.98], "net_spin_μB": 0, "structure": "One O lies 0.96 Å from a 6-fold site of In, with 1 N at 1.21 Å, 3 O at 2.16 to 2.73 Å and 1 In at 2.63 Å. One N lies 0.81 Å from a 6-fold site of In, with 3 O at 1.21 to 1.28 Å. A 4-fold site of O is empty, 1.64 Å from the O and 2.60 Å from the N. A 4-fold site of O is empty, 1.55 Å from the O and 2.00 Å from the N. The two empty sites are 2.86 Å apart. Those two atoms are 1.21 Å apart. Of the host's other atoms, these have drawn together: In–O from 3.38 to 2.32 Å and O–In from 3.38 to 2.37 Å.", "energy_eV": {"HSE06": 5786.089}, "of_which_Kumagai_Oba_correction_eV": 1.198, "nearest_atoms": ["O 0.11 -0.16 0.03", "N 1.05 0.59 -0.05", "O 2.03 0.55 0.70", "O 1.03 1.56 -0.88", "Zn -0.58 -1.15 -3.28", "In -2.48 -0.24 -0.38", "Ga -0.58 0.69 3.34", "In -0.54 -3.23 0.07", "O -2.23 -0.34 -2.69", "O -2.14 -2.01 0.68", "In -0.69 2.95 -0.12", "O -0.62 2.50 2.98", "O -2.14 -0.17 3.06", "O -2.13 1.73 -0.91", "O 1.05 -2.46 1.17", "O 0.98 -0.25 3.12", "O 2.84 -1.24 -1.21", "O 1.07 -0.15 -3.19", "In 2.84 2.85 0.30", "O -0.66 -3.08 -3.36", "O 2.81 2.60 2.66"]}, {"method": "HSE06", "charge": 3, "stable_for_fermi_levels_eV": null, "net_spin_μB": 1, "structure": "One O lies between the sites, with 1 N at 1.23 Å, 1 O at 2.10 Å and 1 In at 2.31 Å. One N lies between the sites, with 2 O at 1.23 Å and 1 In at 2.34 Å. A 6-fold site of In is empty, 1.39 Å from the O and 1.38 Å from the N. A 4-fold site of O is empty, 1.23 Å from the O and 2.40 Å from the N. A 4-fold site of O is empty, 1.80 Å from the O and 1.63 Å from the N. Those two atoms are 1.23 Å apart. Of the host's other atoms, these have drawn together: In–O from 3.38 to 2.32 Å. Of the host's other atoms, these have drawn apart: In–O from 2.17 to 3.03 Å. Its largest moments, in μB, are 0.91 on O.", "energy_eV": {"HSE06": 5788.181}, "of_which_Kumagai_Oba_correction_eV": 0.51}, {"method": "HSE06", "charge": 2, "stable_for_fermi_levels_eV": [0.98, 2.21], "net_spin_μB": 0, "structure": "One N lies between the sites, with 2 O at 1.25 Å. A 6-fold site of In is empty, 1.02 Å from the N. A 4-fold site of O is empty, 1.91 Å from the N. The two empty sites are 2.21 Å apart. Of the host's other atoms, these have drawn together: O–In from 3.38 to 2.33 Å and In–O from 3.38 to 2.43 Å. Of the host's other atoms, these have drawn apart: Zn–O from 1.98 to 2.76 Å.", "energy_eV": {"HSE06": 5788.045}, "of_which_Kumagai_Oba_correction_eV": 0.053, "nearest_atoms": ["N 0.54 -0.46 -0.01", "O 0.99 0.02 1.05", "O 1.26 -1.37 -0.47", "O 1.19 2.00 -2.00", "Ga -0.25 1.18 -2.77", "In 1.54 2.32 0.38", "O -2.08 -1.80 -0.50", "In -2.03 2.13 0.75", "O -2.06 0.33 1.76", "O -0.26 -2.87 1.78", "O -0.20 2.93 1.39", "O -1.81 2.13 -2.55", "O -0.26 -0.66 -2.73", "In 3.27 -0.71 1.00", "O 3.11 1.08 -0.20", "O 3.08 -0.61 3.32"], "next_state_found": {"method": "HSE06", "higher_by_eV": {"HSE06": 0.57}, "net_spin_μB": 0, "structure": "One O lies between the sites, with 1 N at 1.23 Å, 1 O at 2.11 Å and 1 In at 2.33 Å. One N lies between the sites, with 2 O at 1.23 Å and 1 In at 2.35 Å. A 6-fold site of In is empty, 1.40 Å from the O and 1.37 Å from the N. A 4-fold site of O is empty, 1.20 Å from the O and 2.40 Å from the N. A 4-fold site of O is empty, 1.87 Å from the O and 1.64 Å from the N. Those two atoms are 1.23 Å apart. Of the host's other atoms, these have drawn together: In–O from 3.38 to 2.31 Å. Of the host's other atoms, these have drawn apart: In–O from 2.17 to 2.99 Å."}}, {"method": "HSE06", "charge": 1, "stable_for_fermi_levels_eV": [2.21, 2.3], "net_spin_μB": 1, "structure": "One N lies between the sites, with 2 O at 1.36 to 1.37 Å. A 6-fold site of In is empty, 1.05 Å from the N. A 4-fold site of O is empty, 1.88 Å from the N. The two empty sites are 2.21 Å apart. Of the host's other atoms, these have drawn together: In–O from 3.38 to 2.46 Å. Of the host's other atoms, these have drawn apart: Zn–O from 1.98 to 2.62 Å. Its largest moments, in μB, are 0.70 on N, 0.14 on O and 0.11 on O.", "energy_eV": {"HSE06": 5790.257}, "of_which_Kumagai_Oba_correction_eV": -0.105, "nearest_atoms": ["N 0.55 -0.43 -0.01", "O 1.16 0.09 1.09", "O 1.35 -1.43 -0.48", "Ga -0.26 1.16 -2.76", "O 1.20 1.99 -2.04", "In 1.53 2.20 0.39", "In -2.03 2.10 0.76", "O -2.15 -1.84 -0.52", "O -2.10 0.31 1.78", "O -0.29 -2.90 1.78", "O -0.21 2.91 1.40", "O -1.82 2.11 -2.56", "In 3.22 -0.71 0.89", "O -0.27 -0.69 -2.73", "Ga 1.34 -1.63 -2.58"], "next_state_found": {"method": "HSE06", "higher_by_eV": {"HSE06": 0.15}, "net_spin_μB": 1, "structure": "One O lies between the sites, with 1 N at 1.29 Å, 1 In at 2.20 Å and 3 O at 2.24 to 2.84 Å. One N lies between the sites, with 2 O at 1.29 to 1.36 Å and 1 In at 2.23 Å. A 4-fold site of O is empty, 1.89 Å from the O and 1.60 Å from the N. A 6-fold site of In is empty, 1.43 Å from the O and 1.45 Å from the N. A 4-fold site of O is empty, 1.21 Å from the O and 2.49 Å from the N. Those two atoms are 1.29 Å apart. Of the host's other atoms, these have drawn together: O–In from 3.38 to 2.35 Å and In–O from 3.38 to 2.47 Å. Its largest moments, in μB, are 0.58 on N, 0.23 on O and 0.12 on O."}}, {"method": "HSE06", "charge": 0, "stable_for_fermi_levels_eV": [2.3, 2.53], "net_spin_μB": 2, "structure": "One O lies between the sites, with 1 N at 1.21 Å, 6 O at 2.64 to 3.26 Å, 1 Zn at 2.80 Å, 3 In at 2.92 to 3.26 Å and 1 Ga at 3.21 Å. One N lies 0.30 Å from a 4-fold site of O, with 1 O at 1.21 Å, 1 Zn at 2.13 Å and 2 In at 2.36 to 2.46 Å. A 6-fold site of In is empty, 1.02 Å from the O and 1.96 Å from the N. A 4-fold site of O is empty, 1.93 Å from the O and 3.00 Å from the N. The two empty sites are 2.21 Å apart. Those two atoms are 1.21 Å apart. Its largest moments, in μB, are 0.86 on N and 0.85 on O.", "energy_eV": {"HSE06": 5792.561}, "of_which_Kumagai_Oba_correction_eV": 0, "nearest_atoms": ["O 0.24 -0.03 0.05", "N 1.37 0.32 0.32", "Zn 1.68 0.33 2.42", "O -1.79 -1.61 -1.72", "Ga -1.61 0.29 2.66", "In 1.67 2.34 -0.87", "O -3.09 -0.53 2.05", "In -3.40 -0.75 -0.81", "In -1.56 2.35 -0.97", "O 1.87 -1.68 -1.95", "In 3.31 -0.66 -0.83", "O 0.00 -2.82 0.51", "O 0.07 1.61 -2.01", "O -0.03 -0.68 2.63", "O -1.63 2.11 2.39", "O -3.17 1.21 -1.66", "O 3.32 1.29 -1.71"], "next_state_found": {"method": "HSE06", "higher_by_eV": {"HSE06": 0.12}, "net_spin_μB": 2, "structure": "One O lies between the sites, with 1 N at 1.23 Å, 1 In at 2.24 Å and 2 O at 2.77 to 2.83 Å. One N lies 0.34 Å from a 4-fold site of O, with 1 O at 1.23 Å, 1 Zn at 2.14 Å and 1 In at 2.31 Å. A 6-fold site of In is empty, 1.34 Å from the O and 1.92 Å from the N. A 4-fold site of O is empty, 1.69 Å from the O and 2.90 Å from the N. The two empty sites are 2.21 Å apart. Those two atoms are 1.23 Å apart. Of the host's other atoms, these have drawn together: In–O from 3.38 to 2.39 Å. Its largest moments, in μB, are 1.14 on N and 0.63 on O."}}, {"method": "HSE06", "charge": -1, "stable_for_fermi_levels_eV": null, "net_spin_μB": 1, "structure": "One O lies between the sites, with 1 N at 1.34 Å, 1 Zn at 2.10 Å and 1 In at 2.31 Å. One N lies between the sites, with 1 O at 1.34 Å, 1 Ga at 2.00 Å and 1 In at 2.23 Å. A 6-fold site of In is empty, 1.90 Å from the O and 2.01 Å from the N. A 4-fold site of O is empty, 2.31 Å from the O and 1.04 Å from the N. A 4-fold site of O is empty, 1.09 Å from the O and 2.40 Å from the N. Those two atoms are 1.34 Å apart. Its largest moments, in μB, are 0.69 on N and 0.26 on O.", "energy_eV": {"HSE06": 5795.296}, "of_which_Kumagai_Oba_correction_eV": 0.316}, {"method": "HSE06", "charge": -2, "stable_for_fermi_levels_eV": null, "net_spin_μB": 2, "structure": "One N lies on a 4-fold site of O, with 1 Zn at 2.09 Å, 2 In at 2.19 Å and 1 O at 2.69 Å. A 6-fold site of In is empty, 2.35 Å from the N. Its largest moments, in μB, are 1.60 on N and 0.10 on O.", "energy_eV": {"HSE06": 5798.135}, "of_which_Kumagai_Oba_correction_eV": 0.869}, {"method": "HSE06", "charge": -3, "stable_for_fermi_levels_eV": [2.53, 2.98], "net_spin_μB": 1, "structure": "One N lies on a 4-fold site of O, with 1 Zn at 1.91 Å and 2 In at 2.11 Å. A 6-fold site of In is empty, 2.43 Å from the N. Its largest moments, in μB, are 0.94 on N.", "energy_eV": {"HSE06": 5800.137}, "of_which_Kumagai_Oba_correction_eV": 1.689, "nearest_atoms": ["N 0.93 0.53 0.57", "Zn 0.70 0.41 2.46", "In 0.69 2.27 -0.60", "In 2.32 -0.54 -0.61", "O -2.80 -1.60 -1.66", "O -0.95 -2.68 0.64", "O -0.93 1.62 -1.80", "O -2.82 0.53 0.66", "O 0.95 -1.61 -1.81", "O 2.46 1.42 -1.62", "O 2.48 -0.50 2.90", "O 0.79 2.40 2.89"], "next_state_found": {"method": "HSE06", "higher_by_eV": {"HSE06": 0.03}, "net_spin_μB": 1, "structure": "One N lies on a 4-fold site of O, with 1 Ga at 1.91 Å and 2 In at 2.15 to 2.16 Å. A 6-fold site of In is empty, 2.48 Å from the N. Its largest moments, in μB, are 0.94 on N."}}], "search": {"charges_tried": [-6, -5, -4, -3, -2, -1, 0, 1, 2, 3, 4, 5, 6], "r2SCAN_relaxations_in_the_small_cell": 751, "r2SCAN_relaxations_in_the_main_cell": 82, "HSE06_relaxations": 45}, "host_crystal": {"lattice": "relaxed in r²SCAN", "primitive_cell_Å": ["6.6339 0.0247 0.0277", "-1.6478 2.8541 0.0000", "1.6985 0.9806 8.6079"], "atoms_Å": ["Ga 1.6543 2.8578 0.0470", "In 1.6927 2.8800 5.5759", "Ga 0.0327 1.9216 2.4968", "O 1.6350 2.8467 2.2002", "O 0.0520 1.9327 0.3436", "O 6.6606 1.9428 4.4664", "O 5.0066 0.9878 6.7130", "Zn 1.6929 0.9774 8.5639", "In 5.0097 2.8923 5.5897", "Zn 3.3403 1.9285 2.5878", "O 5.0529 2.9173 2.3209", "O 3.2680 1.8868 0.2505", "O 3.3670 1.9440 4.5695", "O 1.6662 0.9620 6.5822"], "static_permittivity_in_r2SCAN_xx_yy_zz": [9.2, 9.1, 17.2], "supercells": {"small": {"atoms": 84, "nearest_image_Å": 9.9}, "main": {"atoms": 168, "nearest_image_Å": 13.2, "matrix": [[-2, -3, 1], [0, 3, -1], [-1, -3, -1]], "k_point": [0.147, 0.187, -0.292]}, "large": {"atoms": 336, "nearest_image_Å": 17.3}}}, "notes_on_the_results": {"notes_with_values_in_HSE06_unless_they_name_another_method": ["N_O–v_In(+4) fits a point charge poorly, so its correction may be off by 0.3 eV, by a rough estimate.", "N_O–v_In(+2) moves, in r²SCAN, by +0.31 eV in the large cell, so its energy isn't converged with the size.", "N_O(+5) moves, in r²SCAN, by +0.27 eV in the large cell, so its energy isn't converged with the size.", "N_O(+5) has a charge correction of 3.1 eV, so its energy is less sure.", "N_O(+5) fits a point charge poorly, so its correction may be off by 0.3 eV, by a rough estimate.", "N_O(+4) moves, in r²SCAN, by +0.24 eV in the large cell, so its energy isn't converged with the size.", "N_O(+4) fits a point charge poorly, so its correction may be off by 0.2 eV, by a rough estimate.", "N_O(+2) has more of the host's atoms off their sites than at -1, so its further carriers may be held by the rearranged host as much as by the defect.", "v_In(0) has more of the host's atoms off their sites than at -3, so its further carriers may be held by the rearranged host as much as by the defect.", "v_In(+1) has a state in which atoms of the host have joined or left their sites to take the further holes, which isn't counted. It would lie under the less positive charges for a Fermi level below 0.60 eV."]}, "run_times": ["search of many r²SCAN relaxations, four at a time, in the small cell, 17 runs (83 to 84 atoms): 821 to 2,996 s each on 16 vCPUs (AMD EPYC, Intel Xeon).", "r²SCAN relaxation, in the main cell, 83 runs: 83 to 878 s each on 8 vCPUs (AMD EPYC, Intel Xeon).", "HSE06 band edges, in the primitive cell (14 atoms): 20 s on 32 vCPUs (AMD EPYC).", "r²SCAN band edges, in the primitive cell, 2 runs (14 atoms): 8 to 75 s each on 32 vCPUs (AMD EPYC).", "HSE06 relaxation, in the main cell, 46 runs: 7 to 28 s each on one H100.", "r²SCAN relaxation, in the large cell: 64 s on 32 vCPUs (AMD EPYC).", "r²SCAN relaxation, in the large cell, 5 runs: 8 to 12 s each on one H100.", "PBE0 relaxation, in the main cell, 6 runs: 7 to 9 s each on one H100.", "PBE0 band edges, in the primitive cell (14 atoms): 19 s on 32 vCPUs (AMD EPYC)."]}